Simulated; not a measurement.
{"material": "amorphous Sb₅Se₉₅", "family": "selector and phase-change alloys", "design": {"base": "Se", "second": "Sb", "second_percent": 5, "third": null, "third_percent": 0, "fourth": null, "fourth_percent": 0}, "nominal_atomic_percent": {"Sb": 5.0, "Se": 95.0}, "method": "One cell of this glass, which learned potentials quenched from the melt and DFT then relaxed. One cell's values scatter about the glass's. The melts were cooled under a load, which was chosen to bring six trial glasses near their measured densities. So fast a quench leaves more disorder than a real glass has, and the composition may really crystallise or unmix. VASP then calculated the cells in r²SCAN+rVV10 at one k-point, without spin. A learned potential proposes how the ions follow a strain or a field, and directions in which it slides are pinned. That can leave one cell's modulus a fifth too high. The moduli are Voigt's averages, an upper bound. Neighbours are counted within 0.4 Å of the sum of their covalent radii but not across four-membered rings, and their means are over the atoms. The mean bond length averages each kind of bond's median. The formation energy is from the elements' crystals and molecules, with no correction. The electrons' responses are plain r²SCAN's. The spectrum is of independent electrons on a finer mesh, with the empty bands raised by HSE06's shift. Tauc's line is fitted where α is 100,000 to 400,000 per cm. The index is at 1550 nm, from that spectrum alone. The index leaves out the defects' absorption, below the Tauc gap or under 0.25 eV in r²SCAN. A nearly gapless cell's index can be a fifth from the others'.", "check_against_measurements": {"summary": "Against measurements on chalcogenide films and glasses, this method's mean error, and its root-mean-square error in a change, were: density 3% low and 4% (32 cases, and 1 with no value); Young's modulus 14% low and 20% (32 cases); index 7% high and 11% (18 cases); dielectric constant κ 4% high and 24% (8 cases, and 2 with no value); Tauc gap 22% low and 29% (27 cases). Over amorphous materials of all sorts, they were 1% high and 2% for 50 bond lengths, and 1% high and 13% for 53 coordination numbers. Between like materials the Tauc gap did no better than predicting no change. There were too few cases to judge dielectric constant κ. No formation energy or thermal conductivity was compared.", "properties": {"density": {"bar": "met", "least_change_taken_as_resolved": "10%"}, "Young's modulus": {"bar": "missed, with an error in a change of 20%, against a bar of 13% and 44% for predicting no change", "least_change_taken_as_resolved": "22%"}, "refractive index": {"bar": "missed, with an error in a change of 11%, against a bar of 3.5% and 22% for predicting no change", "least_change_taken_as_resolved": "13%"}, "mean bond length": {"bar": "missed, with an error in a change of 2.7% among films, against a bar of 2% and 22% for predicting no change", "least_change_taken_as_resolved": "4%"}, "mean coordination number": {"bar": "missed, with an error in a change of 13% (15% among films), against a bar of 10% and 69% for predicting no change", "least_change_taken_as_resolved": "17%"}}, "failed": {"Tauc gap, between like materials": "an error in a change of 29%, against a bar of 9% and 24% for predicting no change"}}, "atoms_in_the_cell": {"Sb": 4, "Se": 93}, "density_g_per_cm3": 4.269, "youngs_modulus_gpa": 9.284, "mean_coordination": 2.082, "mean_bond_length_angstrom": 2.393, "formation_energy_ev_per_atom": 0.069, "static_dielectric_constant": 9.687, "refractive_index": 2.712, "tauc_gap_ev": 1.493, "bulk_modulus_gpa": 11.061, "shear_modulus_gpa": 3.413, "electronic_dielectric_constant": 7.496, "hse06_gap_between_levels_at_gamma_ev": 0.724, "failures": [], "structure_from_the_learned_potential": {"cubic_cell_side_angstrom": 14.422, "positions_angstrom": {"Sb": [[2.491, 12.856, 6.917], [11.612, 3.831, 1.687], [7.409, 6.983, 7.177], [0.666, 4.94, 1.338]], "Se": [[11.529, 8.163, 0.584], [3.4, 4.979, 7.042], [12.232, 8.263, 10.059], [2.578, 2.1, 4.534], [0.368, 8.334, 6.931], [7.134, 4.306, 4.755], [13.903, 8.613, 0.817], [4.91, 6.426, 0.875], [3.612, 12.122, 3.414], [1.619, 8.314, 10.159], [9.287, 13.857, 4.713], [1.837, 0.641, 8.151], [1.49, 11.38, 0.024], [11.523, 13.724, 1.276], [10.81, 5.492, 12.388], [0.064, 10.3, 4.048], [5.51, 1.396, 12.275], [5.286, 2.357, 8.493], [7.954, 13.637, 1.222], [9.672, 13.671, 9.658], [0.496, 6.941, 14.043], [14.299, 3.41, 9.34], [2.051, 6.389, 3.215], [10.769, 2.591, 10.223], [3.917, 8.654, 7.609], [6.269, 10.703, 5.306], [2.77, 9.815, 11.516], [14.23, 0.379, 0.003], [1.241, 4.73, 6.187], [11.77, 12.627, 9.506], [10.041, 8.368, 4.064], [13.697, 12.084, 5.388], [9.01, 9.883, 11.928], [8.385, 5.362, 3.085], [10.967, 5.389, 5.853], [12.722, 1.791, 2.891], [6.174, 12.23, 11.506], [3.961, 10.356, 4.938], [9.498, 8.015, 8.359], [4.804, 7.291, 13.113], [9.014, 10.319, 8.283], [11.976, 5.915, 10.431], [8.585, 5.617, 11.436], [6.19, 14.371, 10.558], [12.965, 1.845, 10.478], [5.909, 9.32, 13.552], [14.373, 6.171, 7.578], [12.39, 3.611, 6.262], [4.746, 0.983, 1.784], [3.43, 7.835, 2.066], [14.028, 8.938, 11.326], [12.762, 11.388, 12.96], [12.892, 13.222, 11.49], [4.864, 11.162, 1.62], [5.311, 14.234, 5.958], [3.301, 4.282, 13.429], [3.823, 11.944, 8.948], [3.714, 12.146, 14.284], [2.728, 3.669, 11.343], [4.171, 6.96, 6.012], [7.955, 7.647, 3.229], [7.365, 14.167, 3.465], [7.439, 4.614, 13.187], [9.141, 4.77, 7.224], [6.206, 5.901, 9.229], [5.118, 4.148, 3.476], [7.585, 2.253, 13.077], [9.563, 11.448, 4.723], [8.17, 8.811, 13.857], [2.075, 0.85, 13.747], [10.955, 11.822, 14.373], [0.505, 12.999, 1.396], [2.183, 11.925, 10.693], [11.546, 1.83, 4.928], [5.916, 8.758, 8.828], [2.645, 1.947, 2.209], [0.253, 11.628, 7.468], [0.59, 4.749, 11.097], [10.625, 11.12, 6.765], [8.37, 12.059, 12.441], [0.938, 0.342, 4.732], [14.348, 0.922, 6.75], [13.353, 8.531, 5.006], [6.263, 12.264, 7.042], [10.801, 9.654, 2.196], [13.134, 5.545, 2.907], [5.942, 3.01, 1.601], [9.98, 1.25, 8.467], [2.052, 1.146, 11.496], [6.956, 3.609, 9.495], [6.546, 1.638, 6.585], [13.079, 3.588, 14.074], [9.691, 0.641, 0.591]]}}, "structure_relaxed_by_dft": {"cubic_cell_side_angstrom": 14.496, "positions_angstrom": {"Sb": [[2.749, 13.118, 6.966], [11.196, 3.51, 1.91], [7.325, 6.805, 7.356], [14.37, 5.072, 1.078]], "Se": [[11.209, 8.376, 0.573], [3.108, 4.985, 7.258], [12.36, 8.424, 9.959], [2.279, 2.319, 4.763], [0.16, 8.421, 6.754], [7.676, 4.186, 4.055], [13.577, 8.698, 0.735], [4.839, 6.69, 1.386], [3.393, 12.043, 3.201], [1.668, 8.446, 9.794], [9.605, 13.84, 4.702], [1.938, 0.579, 8.527], [1.587, 11.298, 14.133], [12.069, 13.81, 1.166], [10.8, 6.02, 12.376], [0.117, 10.401, 4.014], [6.124, 1.38, 12.825], [5.512, 2.278, 8.283], [8.495, 13.741, 1.065], [9.795, 13.905, 9.69], [14.382, 7.041, 13.853], [0.079, 3.603, 9.597], [1.66, 5.823, 2.981], [11.089, 2.665, 10.497], [3.931, 8.702, 7.48], [6.293, 10.948, 5.168], [2.997, 9.713, 11.231], [0.259, 0.296, 14.264], [0.95, 4.807, 6.345], [11.823, 12.72, 9.491], [9.931, 8.292, 4.092], [13.9, 12.064, 5.545], [9.034, 9.764, 11.82], [8.25, 5.654, 2.288], [10.4, 5.17, 5.815], [12.799, 1.896, 3.192], [6.494, 12.363, 11.788], [3.969, 10.515, 4.93], [9.443, 7.941, 8.46], [4.993, 7.217, 13.618], [9.051, 10.261, 8.361], [12.051, 6.107, 10.424], [8.581, 5.936, 11.389], [6.28, 0.011, 10.901], [13.297, 1.934, 10.702], [6.035, 9.322, 13.67], [14.132, 6.351, 7.617], [12.211, 3.796, 6.339], [4.395, 0.651, 2.277], [2.753, 7.61, 2.052], [14.243, 9.017, 11.165], [12.995, 11.403, 12.865], [13.073, 13.245, 11.413], [4.664, 10.785, 1.573], [5.698, 0.09, 5.726], [2.396, 4.137, 14.414], [4.19, 12.154, 8.906], [3.881, 11.829, 14.132], [2.583, 4.245, 12.152], [4.082, 6.791, 6.093], [7.818, 7.779, 3.179], [7.87, 14.388, 3.245], [7.604, 4.78, 13.167], [8.921, 4.539, 7.573], [6.009, 5.886, 9.42], [5.41, 3.887, 3.535], [8.179, 2.479, 13.11], [9.601, 11.419, 4.773], [8.356, 9.026, 13.963], [2.552, 0.777, 13.532], [11.442, 11.816, 0.096], [0.907, 12.994, 1.118], [2.612, 11.967, 10.693], [11.664, 1.768, 5.255], [5.873, 8.765, 8.789], [2.258, 1.623, 2.537], [0.655, 11.645, 7.488], [0.407, 5.115, 11.323], [10.673, 10.995, 6.823], [8.863, 12.047, 12.129], [0.732, 0.508, 5.184], [14.404, 0.92, 7.315], [13.387, 8.549, 4.706], [6.442, 12.565, 6.846], [10.773, 9.76, 2.427], [12.438, 5.652, 2.707], [5.539, 2.583, 1.582], [10.206, 1.481, 8.664], [2.33, 1.69, 11.497], [6.69, 3.569, 9.777], [7.1, 1.772, 6.514], [12.841, 3.293, 14.399], [10.246, 0.602, 0.308]]}}, "run_times": ["melt and quench on a learned NEP in LAMMPS, and an anneal on PET-MAD-S 1.6, 6 runs (97 to 101 atoms): 680 to 1,158 s each on 4 vCPUs (AMD EPYC, Intel Xeon).", "r²SCAN+rVV10 relaxation in VASP, 6 runs (97 to 101 atoms): 919 to 2,562 s each on 16 vCPUs (AMD EPYC).", "r²SCAN response to a field in VASP, 3 runs (97 to 101 atoms): 1,474 to 7,186 s each on 16 vCPUs (AMD EPYC, Intel Xeon).", "r²SCAN+rVV10 force constants in VASP, 3 runs (97 to 101 atoms): 640 to 764 s each on 16 vCPUs (AMD EPYC, Intel Xeon).", "r²SCAN+rVV10 elastic constants in VASP, 5 runs (97 to 101 atoms): 921 to 1,307 s each on 16 vCPUs (AMD EPYC).", "HSE06 levels in VASP, 4 runs (97 to 101 atoms): 164 to 285 s each on 16 vCPUs (AMD EPYC).", "r²SCAN optical spectrum in VASP, 4 runs (97 to 101 atoms): 688 to 1,066 s each on 16 vCPUs (AMD EPYC, Intel Xeon).", "r²SCAN response to a field in VASP, with no result: 97 s on 16 vCPUs (AMD EPYC).", "r²SCAN+rVV10 elastic constants in VASP, with no result: 337 s on 16 vCPUs (AMD EPYC)."]}